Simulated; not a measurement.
{"formula": "Rb3NaS2", "space_group": "Ibam", "property": "spin–orbit splittings at the band edges", "method": {"name": "r²SCAN with spin–orbit coupling", "program": "dft", "known_error": "In our tests on 11 semiconductors with no atom heavier than tellurium, r²SCAN's split-off energies were typically 5% under the measured ones (in Carrier and Wei, arXiv:cond-mat/0403409), while its gaps are usually too narrow, and its spin splittings have had only one test against measurement (Sakano et al., arXiv:1205.3005)."}, "notes": ["The bands, and so the gap, were made self-consistent with spin–orbit coupling, with no atom moved.", "The crystal has an inversion, which with time reversal keeps every level twofold, so no band's spins are split.", "The remaining notes are on the crystal's structure and ground state.", "The gap in r²SCAN+rVV10 is typically 20 to 30% too narrow, by our tests."], "structure": {"cell": {"a": 7.541, "b": 15.125, "c": 6.767}, "sites": [["Rb", "4a", 0, 0, 0.25], ["Rb", "8j", 0.2043, 0.32, 0], ["Na", "4b", 0.5, 0, 0.25], ["S", "8j", 0.21, 0.6091, 0]], "relaxed_in": "r²SCAN+rVV10", "starting_structure": "a calculated one from the Alexandria database"}, "values": {"r²SCAN_gap_without_the_coupling_eV": 2.61, "r²SCAN_gap_with_the_coupling_eV": 2.61, "valence_top_at": "Γ", "conduction_bottom_at": "Γ", "valence_spin_splitting_meV": 0, "valence_spin_splitting_coefficient_α_eV_Å": 0, "conduction_spin_splitting_meV": 0, "conduction_spin_splitting_coefficient_α_eV_Å": 0}, "ground_state": {"method": "r²SCAN+rVV10", "program": "dft", "energy_above_hull_meV_per_atom": 41, "magnetic_order": "none"}, "notes_on_the_results": {"notes": ["Without the coupling, neither edge is a threefold level that lies clear of the other bands, so no split-off energy is given."]}, "run_times": {"this_property": ["r²SCAN single point (12 atoms, 32 k-points): 7 s on 4 vCPUs (Intel Xeon 6975P-C).", "r²SCAN single point (12 atoms, 96 k-points): 2 s on one H100 GPU.", "r²SCAN single point with band energies, 2 runs (12 atoms, 32 k-points): 5 s (bands at 11 k-points) and 11 s (bands at 30 k-points) on 4 vCPUs.", "r²SCAN+SOC single point with band energies (12 atoms, 32 k-points, with a search for the band edges over many further k-points): 14 s on 16 vCPUs (Intel Xeon).", "Together these used 5.3 vCPU-minutes and 2 s of an H100."]}}